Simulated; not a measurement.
{"formula": "YPt3Si2", "space_group": "C2/m", "property": "orbital make-up of the electronic states", "method": {"name": "r²SCAN, with Löwdin's projections of the states", "program": "our DFT code", "known_error": "In our tests on 61 crystals, our DFT code and VASP agreed within 0.05 eV on a centre and 1 point on a share nine times in ten, but another choice of orbitals often changes a share by 10 to 60% of itself, and typically moves a centre by 0.1 eV, or by 0.3 for an early metal's d and 0.7 for a metal's p."}, "notes": ["Our DFT code projects the states on free atoms' orbitals, made orthogonal by Löwdin's method, and our own script averages over energy, so counts and shares are approximate.", "A shell's centre is the mean energy of the middle 80% of its filled states, over all its element's atoms, and its marks are the means around their 10% and 90% points. Its count includes its share of the bonds, so a formally empty shell has one too.", "Energies are from the Fermi level, and states are counted down to −12 eV, or −17 for Y 4d and Si 3p. A shell may have gaps between its marks, so its centre is a mean and needn't be a level. Weight in a distant band can pull a mark far out, and the centre too.", "Densities of states are of both spins, and are converged to about 5%, except beside narrow peaks and in dips. Those at the Fermi level are averaged over about 0.1 eV, so beside a steep edge they take in its tail.", "The rest of the states lies in shells that aren't named, such as most elements' outer s, or in no orbital, as between the atoms. Most metals' empty p shells aren't projected on, so their neighbours' counts and shares take in part of that weight.", "The d shell of Y is wide enough to take in part of the neighbours' states, so its weight in the filled states and at the Fermi level can be too high.", "These states are calculated without spin–orbit coupling, which would split Pt 5d."], "structure": {"cell": {"a": 16.132, "b": 3.957, "c": 9.886, "beta": 107.43}, "sites": [["Y", "2a", 0, 0, 0], ["Y", "4i", 0.1529, 0, 0.6906], ["Pt", "2d", 0, 0.5, 0.5], ["Pt", "4i", 0.0393, 0, 0.3266], ["Pt", "4i", 0.225, 0, 0.3883], ["Pt", "4i", 0.3258, 0, 0.0487], ["Pt", "4i", 0.3788, 0, 0.8066], ["Si", "4i", 0.201, 0, 0.1327], ["Si", "4i", 0.3626, 0, 0.553], ["Si", "4i", 0.4629, 0, 0.2235]], "relaxed_in": "r²SCAN", "starting_structure": "a calculated one from the Alexandria database"}, "values": {"filled_shells": {"Y 4d": {"electrons_per_atom": 2.1, "centre_eV": -3.26, "lower_mark_eV": -8.0, "upper_mark_eV": -0.5}, "Pt 5d": {"electrons_per_atom": 9.0, "centre_eV": -4.29, "lower_mark_eV": -6.6, "upper_mark_eV": -2.1}, "Si 3p": {"electrons_per_atom": 2.9, "centre_eV": -4.58, "lower_mark_eV": -7.6, "upper_mark_eV": -1.0}}, "states_at_the_fermi_level_per_eV_per_atom": 0.46, "mean_states_per_eV_per_atom_in_ranges_from_the_fermi_level": {"−1.5 to 0 eV": 0.37, "−0.3 to 0 eV": 0.39, "0 to 0.3 eV": 0.41, "0 to 1.5 eV": 0.33}, "shares_at_the_fermi_level_percent": {"Pt 5d": 40, "Si 3p": 28, "Y 4d": 21, "the rest": 12}, "states_at_the_fermi_level_per_eV_per_atom_of_its_element": {"Y 4d": 0.57, "Pt 5d": 0.37, "Si 3p": 0.38}}, "ground_state": {"method": "r²SCAN", "program": "our DFT code", "energy_above_hull_meV_per_atom": 5, "magnetic_order": "none"}, "notes_on_the_results": {"notes": ["Within 1.5 eV of the Fermi level the density of states, per eV and atom and averaged over about 0.1 eV, is highest (0.46) at the Fermi level. Within 1.5 eV of the Fermi level it is lowest (0.24) at +0.50 eV."]}, "run_times": {"this_property": ["Our DFT code, r²SCAN single point with density of states (18 atoms, 324 k-points, 2,023-point k-mesh for the density of states): 2.1 min on 16 vCPUs (AMD EPYC)."]}}